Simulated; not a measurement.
{"formula": "InAl2P3", "space_group": "Cc", "property": "Seebeck coefficient against doping and temperature", "of": {"carriers": "electrons"}, "method": {"name": "Boltzmann equation at a constant relaxation time, on r²SCAN's bands with spin–orbit coupling", "program": "The DFT code and BoltzTraP2 26.3.1"}, "notes": ["BoltzTraP2 interpolated the bands from 527 k-points that symmetry leaves distinct, and misses further points near the edges by about 2 meV.", "Each mass is that of one parabolic band with as many electrons and the same conductivity or Seebeck coefficient.", "The values without an axis are for grains of all orientations side by side. In so low a symmetry the axes are the conductivity's principal ones, which are found anew at each doping and temperature.", "While one sign of carrier conducts, the coefficient depends on how the relaxation time changes with energy, and not on its length. The second set of values has scattering in proportion to the density of states, which in doped crystals missed measurements by more, nearly always falling short, and sometimes had the wrong sign.", "The highest power factor is sought among the dopings of 10¹⁷ to 10²¹ per cm³ that give the coefficient the carriers' own sign, and leave the Fermi level within 0.5 eV of the gap.", "Doping only moves the Fermi level in the static crystal's bands, which is crude at 10²¹ per cm³. Phonon drag and polarons are left out, and whether the crystal can be so doped or so heated isn't calculated.", "The remaining notes are on the crystal's structure and ground state.", "The gap in r²SCAN is typically 20 to 30% too narrow, by our tests."], "caution": "Some of these results are doubtful; see the notes after them.", "values": {"net_doping_per_cm3": [1e+18, 1e+19, 1e+20, 1e+21], "seebeck_coefficient_microvolt_per_K": {"300 K": [-436, -252, -110, -31], "600 K": [-558, -363, -184, -60], "900 K": [-623, -426, -237, -90]}, "seebeck_coefficient_with_scattering_by_density_of_states_microvolt_per_K": {"300 K": [-333, -153, -61, -11], "600 K": [-460, -269, -115, -26], "900 K": [-534, -338, -162, -41]}, "seebeck_coefficient_by_axis_microvolt_per_K": {"best conducting": {"300 K": [-424, -240, -104, -33], "600 K": [-546, -352, -175, -64], "900 K": [-610, -413, -225, -96]}, "second": {"300 K": [-424, -241, -109, -24], "600 K": [-555, -361, -188, -51], "900 K": [-628, -431, -244, -80]}, "third": {"300 K": [-489, -298, -118, -34], "600 K": [-582, -384, -191, -66], "900 K": [-633, -435, -243, -94]}}, "conductivity_over_relaxation_time_1e18_per_ohm_m_s": {"300 K": [0.078, 0.77, 7.2, 57], "600 K": [0.072, 0.72, 6.9, 56], "900 K": [0.067, 0.67, 6.5, 54]}, "conductivity_over_relaxation_time_by_axis_1e18_per_ohm_m_s": {"best conducting": {"300 K": [0.1, 0.98, 8.3, 67], "600 K": [0.085, 0.84, 7.7, 64], "900 K": [0.074, 0.74, 7.0, 62]}, "second": {"300 K": [0.088, 0.85, 7.5, 55], "600 K": [0.076, 0.76, 7.3, 53], "900 K": [0.071, 0.71, 7.0, 51]}, "third": {"300 K": [0.044, 0.47, 5.9, 50], "600 K": [0.055, 0.55, 5.7, 49], "900 K": [0.055, 0.55, 5.5, 48]}}, "fermi_level_above_the_conduction_band_bottom_eV": {"300 K": [-0.05, 0.01, 0.11, 0.38], "600 K": [-0.18, -0.06, 0.08, 0.37], "900 K": [-0.34, -0.16, 0.04, 0.35]}, "conductivity_mass_in_electron_masses": {"300 K": [0.36, 0.37, 0.39, 0.49], "600 K": [0.39, 0.39, 0.41, 0.51], "900 K": [0.42, 0.42, 0.43, 0.52]}, "seebeck_mass_in_electron_masses": {"300 K": [0.64, 0.69, 0.87, 1.0], "600 K": [0.83, 0.84, 0.9, 1.0], "900 K": [0.91, 0.91, 0.94, 1.1]}, "highest_power_factor_over_relaxation_time_1e10_W_per_m_K2_s": {"300 K": 8.7, "600 K": 26, "900 K": 47}, "doping_at_that_power_factor_per_cm3": {"300 K": 1e+20, "600 K": 3e+20, "900 K": 4e+20}, "seebeck_coefficient_at_that_power_factor_microvolt_per_K": {"300 K": -110, "600 K": -125, "900 K": -133}, "gap_of_these_bands_eV": 1.94}, "structure": {"cell": {"a": 6.87, "b": 11.917, "c": 6.865, "beta": 109.34}, "sites": [["In", "4a", 0, 0.0863, 0], ["Al", "4a", 0.0002, 0.4172, 1], ["Al", "4a", 0.0007, 0.2535, 0.5006], ["P", "4a", 0.1067, 0.4179, 0.3672], ["P", "4a", 0.1331, 0.2609, 0.869], ["P", "4a", 0.137, 0.093, 0.3906]], "relaxed_in": "r²SCAN", "starting_structure": "a calculated one from the Alexandria database"}, "ground_state": {"method": "r²SCAN", "program": "dft", "energy_above_hull_meV_per_atom": 3, "magnetic_order": "none"}, "notes_on_the_results": {"notes": ["The bands have a gap of 1.94 eV, against a gap of 1.96 eV without spin–orbit coupling.", "Within 0.3 eV of their bottom, the conduction bands have minima at the zone-boundary point k = (0, 1, 0) (one valley) and at the zone-boundary point k = (0.5, 0.5, −0.5) (2 valleys, 0.05 eV higher). Here k is in the reciprocal axes of the conventional cell. Valleys with a barrier of under 15 meV between them count as one."], "on_the_method": {"known_error": "In our only tests with gaps over 1 eV in r²SCAN, on three oxides and TiCoSb, whose gaps reach 2.2 eV, it fell short of all 14 measured coefficients, typically by a third."}}, "run_times": {"this_property": ["r²SCAN+SOC single point with band energies, 3 runs (12 atoms, 36 k-points): from 23 s (bands at 52 k-points) to 97 s (bands at 260 k-points) on 16 vCPUs (AMD EPYC), summing to 3.5 min.", "BoltzTraP2, band interpolation and Boltzmann transport (12 atoms, 20 bands, 527 irreducible k-points): 7 s on 4 vCPUs (AMD EPYC).", "BoltzTraP2, band interpolation and search for valleys (12 atoms, 20 bands, 527 irreducible k-points): 4 s on 4 vCPUs (AMD EPYC).", "Together these used 56 vCPU-minutes."]}}